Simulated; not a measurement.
{"title": "C(CH₃)₃* → H* + CH₂C(CH₃)₂(g), at the two atoms of one dimer (As–C(CH₃)₃ and bare As) on AlAs(001)-c(4×4)β", "sort": "β-hydride elimination", "process": "epitaxy on AlAs from the vapour, or its doping, pretreatment or contamination", "equation": "C(CH₃)₃* → H* + CH₂C(CH₃)₂(g)", "surface": "AlAs(001)-c(4×4)β: blocks of three As dimers on a whole layer of As. It is clean but for the reacting site. The site is the two atoms of one dimer (As and As), of which the first bears C(CH₃)₃ and the second nothing. That dimer is the middle one of its block. In the equation, * marks a group on the surface.", "series": [{"series": "β-hydride elimination, as the crystal changes (reaction: C(CH₃)₃* → H* + CH₂C(CH₃)₂(g); face: (001)-c(4×4)β; cover of the other sites: none; other atom's group: nothing; at the two atoms of one dimer (As–C(CH₃)₃ and bare As))", "what_changes": "the crystal", "here": "AlAs"}, {"series": "β-hydride elimination, as the reaction changes (crystal: AlAs; face: (001)-c(4×4)β; cover of the other sites: none; site: the two atoms of one dimer; other atom's group: nothing)", "what_changes": "the reaction", "here": "C(CH₃)₃* → H* + CH₂C(CH₃)₂(g), at the two atoms of one dimer (As–C(CH₃)₃ and bare As)"}, {"series": "β-hydride elimination, as the face changes (reaction: C(CH₃)₃* → H* + CH₂C(CH₃)₂(g); crystal: AlAs; cover of the other sites: none; other atom's group: nothing)", "what_changes": "the face", "here": "(001)-c(4×4)β, at the two atoms of one dimer (As–C(CH₃)₃ and bare As)"}], "method": {"slab": "The slab has 8 atomic layers, and was built at the bulk's r²SCAN+rVV10 lattice constants. Its lowest two layers are held, as is the underside's ending of H on three dangling bonds in four. The top's reconstruction and cover were chosen, and weren't tested against others. For this record DFT relaxed all but the 28 held atoms of the slab's 87 (Al₂₄As₃₈C₄H₂₁), in a periodic cell of 11.33 by 11.33 Å at 90° (1.28 nm²) that is 27.5 Å high.", "dft": "Plane-wave PAW DFT in our DFT code, with a cutoff of 510 eV (around which the plane waves fade out), a 2×2 mesh of k-points shifted from Γ by 0.5 and 0.5 of a step, Gaussian smearing of 0.02 eV and a dipole correction. Each gas is one molecule in a box, at the same cutoff. Structures were converged on r²SCAN+rVV10's own forces, to 0.03 eV/Å unless a doubt says otherwise, by our optimiser, in which a learned potential only chooses the next point. Each energy is then a single point with a search for lower electronic states, magnetic ones included. The values in HSE06-D3(BJ), rev-vdW-DF2 and RPBE are such single points on r²SCAN+rVV10's structures, and not those methods' own minima or saddles. RPBE has no dispersion term, so can put a state that dispersion binds, as it does a large adsorbed molecule, far too high.", "search": "Paths were searched with the potential PET-MAD (PET-MAD-S 1.6, learned from r²SCAN without spin), with D3(BJ) added. From 12 choices of reacting atoms it relaxed 111 poses with the bonds half made, tried to climb from 16 of them to saddles, and drove the bonds from 10 other starts, and found 13 paths, repeats included. The choices were of these sorts: the group's β H atom goes to the As atom that bore the alkyl; the group's β H atom goes to a surface As atom that is bonded to its site; the group's β H atom goes to a surface As atom that is two bonds from its site. 4 of the lowest paths were then tried in DFT. The record gives one that runs downhill from the gas if there is one, and otherwise the lowest, preferring those without side reactions. Each saddle has a negative curvature in DFT, and was followed down on both sides. A lower path, or another reaction altogether, may exist.", "zero_point_terms": "They are harmonic, from the vibrations of 20 atoms at and around the reacting bonds, with all the others held. Each is for r²SCAN+rVV10's own states, and needn't suit a method whose value is between others.", "warnings": "The optimiser's points go through the program's interface for dynamics, which can warn of a trajectory's energy whenever the search jumps to an unrelated structure. A real change of electronic state at a given structure shows against its single point, and is then listed as a doubt."}, "known_errors": ["Too few measurements were found to check this sort of step. Against 2 barriers to ethylene's leaving from ethyl groups on Si(001), with and without Ge, with zero-point terms added and the lowest of our mechanisms for each, r²SCAN+rVV10 was off by 0.06 eV on average (3% of their mean size), and too high in 1. On the same structures the error was 0.17 eV (9%) in HSE06-D3(BJ), 0.16 eV (8%) in rev-vdW-DF2, 0.59 eV (31%) in RPBE. Both references rest on desorption peaks with an assumed prefactor, and are uncertain by about 15%.", "In 94 random steps of this kind, a second search with two to four times the tries found a path more than 0.1 eV lower, or one with no barrier, in 6, where barriers averaged 1.0 eV. Six slower ones hadn't ended, and neither search can find a mechanism that wasn't among its routes.", "On our structures, mostly of non-metals, VASP's single points repeated 133 of r²SCAN+rVV10's barriers to 0.008 eV on average (1% of their mean size), and 159 reaction energies to 0.012 eV (1%). A finer k-mesh moved such values by under 0.01 eV on average (under 1%), and by 0.17 eV at most.", "Energies are electronic ones, extrapolated to no smearing, with no zero-point, thermal or entropy terms and no spin–orbit coupling. They hold for this slab and coverage, and the slab's size wasn't varied for this case."], "doubts": ["Some of these results are doubtful; see the notes after them."], "reacting_bonds": {"site_and_mechanism": "the group's β H atom goes to a surface As atom that is two bonds from its site", "bonds_to_form": ["H78–As5"], "bonds_to_break": ["C76–H78", "As4–C75"], "bonds_free_to_break_or_stay": ["As4–C76"]}, "outcome": "One saddle was found on the path.", "values": [{"quantity": "barrier, for a part of the step", "definition": "The energy of the saddle less that of the surface before the step.", "eV": {"r²SCAN+rVV10": 1.36, "HSE06-D3(BJ)": 1.53, "rev-vdW-DF2": 1.2, "RPBE": 0.82}, "agreement": "The slab's 3 methods with dispersion span 0.33 eV, or 24% of r²SCAN+rVV10's value.", "zero_point_term_to_add_eV": {"r²SCAN+rVV10": -0.23}}, {"quantity": "reverse barrier, for a part of the step", "definition": "The energy of the saddle less that of the path's end.", "eV": {"r²SCAN+rVV10": 0.38, "HSE06-D3(BJ)": 0.56, "rev-vdW-DF2": 0.33, "RPBE": 0.34}, "agreement": "The slab's 3 methods with dispersion span 0.23 eV, or 61% of r²SCAN+rVV10's value.", "zero_point_term_to_add_eV": {"r²SCAN+rVV10": -0.1}}, {"quantity": "reaction energy", "definition": "The energy of the products apart less that of the surface before the step. It's negative where the step releases energy. The surface after was relaxed from this path's end, and may not be in its lowest form.", "eV": {"r²SCAN+rVV10": 1.32, "HSE06-D3(BJ)": 1.43, "rev-vdW-DF2": 1.19, "RPBE": 0.31}, "agreement": "The slab's 3 methods with dispersion agree on the sign, and span 0.24 eV, or 18% of r²SCAN+rVV10's value. RPBE, without dispersion, has the same sign as r²SCAN+rVV10.", "zero_point_term_to_add_eV": {"r²SCAN+rVV10": -0.17}}, {"quantity": "reaction energy before anything leaves", "definition": "The energy of the path's end less that of the surface before the step.", "eV": {"r²SCAN+rVV10": 0.98, "HSE06-D3(BJ)": 0.97, "rev-vdW-DF2": 0.87, "RPBE": 0.49}, "agreement": "The slab's 3 methods with dispersion agree on the sign, and span 0.11 eV, or 11% of r²SCAN+rVV10's value. RPBE, without dispersion, has the same sign as r²SCAN+rVV10.", "zero_point_term_to_add_eV": {"r²SCAN+rVV10": -0.14}}, {"quantity": "desorption energy of what leaves", "definition": "The energy of the products apart less that of the path's end. It includes the surface's relaxation afterwards, and no barrier to it was searched for.", "eV": {"r²SCAN+rVV10": 0.35, "HSE06-D3(BJ)": 0.46, "rev-vdW-DF2": 0.32, "RPBE": -0.17}, "agreement": "The slab's 3 methods with dispersion agree on the sign, and span 0.14 eV, or 40% of r²SCAN+rVV10's value. RPBE, without dispersion, has the opposite sign to r²SCAN+rVV10.", "zero_point_term_to_add_eV": {"r²SCAN+rVV10": -0.03}}], "notes": ["Where two minima follow each other on the path, the saddle between them wasn't located. They can differ in conformation or in bonding.", "No rate is given, since the barrier or the vibrations that were calculated don't support one.", "In HSE06-D3(BJ) the total moment of 4 of the states doesn't fit the number of electrons, since levels are partly filled over the k-points. A state with a gap may lie lower in that method."], "states": {"about": "All of these are r²SCAN+rVV10's, unless a key names another method. An atom's number is its place in the cell, and a bonded neighbour is any atom within about 1.3 times the sum of the covalent radii, which at a saddle can be a mere contact. Energies count from the surface before the step, with any arriving gas far away. An imaginary wavenumber is from DFT's curvature along a direction that the optimiser's model gave, so its size is a lower limit. Stiff vibrations are the harmonic ones above 1300 cm⁻¹, of the atoms around the reacting bonds alone. Bader's charges are left out where their basins were doubtful, and on a slab with covalent bonds between like atoms, where their signs can mislead. Löwdin's are on another scale, and are too positive by the electrons that their orbitals miss, as their mean shows. Atoms' moments are Hirshfeld's. A slab's gap and edges are those of the whole thin slab at its k-points, surface states and underside included, so they aren't the material's own. Those points omit Γ, so they can overstate even the slab's gap, and serve only to compare states. Where a molecule has no bound empty level, its LUMO is a state of its box. The dipole is the whole cell's, and is positive where its positive end is on top.", "in_order": [{"state": "the surface before the step", "is": "a minimum", "energy_eV": 0.0, "lengths_Å": {"H78–As5": 4.52, "C76–H78": 1.09, "As4–C75": 2.03, "As4–C76": 2.85}, "bonded_neighbours_Å": {"As4": "C75 2.03, As10 2.53, As11 2.54, As6 2.56", "As5": "As13 2.45, As11 2.48, As1 2.58", "C75": "C84 1.52, C76 1.52, C80 1.52, As4 2.03", "C76": "H79 1.09, H78 1.09, H77 1.10, C75 1.52", "H78": "C76 1.09"}, "loewdin_charges_e": {"As4": 0.36, "As5": 0.06, "C75": 0.0, "C76": -0.45, "H78": 0.19, "mean of all atoms": 0.03}, "gap_eV": {"r²SCAN+rVV10": 0.0, "HSE06-D3(BJ)": 0.0}, "dipole_e_Å": 0.05}, {"state": "the path's start", "is": "a minimum", "energy_eV": 0.0, "lengths_Å": {"H78–As5": 3.53, "C76–H78": 1.09, "As4–C75": 2.03, "As4–C76": 2.9}}, {"state": "intermediate 1", "is": "a minimum", "energy_eV": 0.71, "lengths_Å": {"H78–As5": 3.12, "C76–H78": 1.1, "As4–C75": 4.46, "As4–C76": 5.58}}, {"state": "the saddle", "is": "a saddle", "energy_eV": 1.36, "lengths_Å": {"H78–As5": 1.98, "C76–H78": 1.24, "As4–C75": 4.15, "As4–C76": 4.83}, "angles_deg": {"C76–H78–As5": 170}, "imaginary_wavenumber_per_cm": 1221, "bonded_neighbours_Å": {"As4": "As10 2.50, As11 2.51, As6 2.55", "As5": "As13 2.48, As11 2.51, As1 2.58", "C75": "C76 1.41, C84 1.47, C80 1.48", "C76": "H77 1.09, H79 1.09, H78 1.24, C75 1.41", "H78": "C76 1.24"}, "loewdin_charges_e": {"As4": 0.01, "As5": 0.1, "C75": 0.22, "C76": -0.41, "H78": 0.16, "mean of all atoms": 0.03}, "moments_muB": {"cell": 0.0, "C75": 0.14}, "gap_eV": {"r²SCAN+rVV10": 0.0, "HSE06-D3(BJ)": 0.0}, "dipole_e_Å": 0.4}, {"state": "the path's end", "is": "a minimum", "energy_eV": 0.98, "lengths_Å": {"H78–As5": 1.51, "C76–H78": 2.61, "As4–C75": 4.5, "As4–C76": 5.56}, "bonded_neighbours_Å": {"As4": "As10 2.47, As11 2.52, As6 2.55", "As5": "H78 1.51, As13 2.49, As11 2.53, As1 2.56", "C75": "C76 1.33, C80 1.50, C84 1.50", "C76": "H79 1.08, H77 1.08, C75 1.33", "H78": "As5 1.51"}, "loewdin_charges_e": {"As4": 0.05, "As5": 0.26, "C75": 0.1, "C76": -0.36, "H78": 0.06, "mean of all atoms": 0.03}, "gap_eV": {"r²SCAN+rVV10": 0.0, "HSE06-D3(BJ)": 0.0}, "dipole_e_Å": -0.17}, {"state": "the surface after the step", "is": "a minimum", "lengths_Å": {"H78–As5": 1.51}, "stiff_vibrations_per_cm": [2169], "bonded_neighbours_Å": {"As4": "As10 2.48, As11 2.51, As6 2.56", "As5": "H78 1.51, As13 2.50, As11 2.53, As1 2.57", "H78": "As5 1.51"}, "loewdin_charges_e": {"As4": 0.07, "As5": 0.25, "H78": 0.05, "mean of all atoms": 0.03}, "gap_eV": {"r²SCAN+rVV10": 0.0, "HSE06-D3(BJ)": 0.0}, "dipole_e_Å": -0.26}, {"state": "the leaving gas", "is": "a molecule of C₄H₈", "bonded_neighbours_Å": {"C75": "C76 1.33, C80 1.50, C84 1.50", "C76": "H77 1.08, H79 1.08, C75 1.33"}, "loewdin_charges_e": {"C75": 0.1, "C76": -0.36, "mean of all atoms": 0.04}, "homo_lumo_gap_eV": {"r²SCAN+rVV10": 5.79, "HSE06-D3(BJ)": 6.18}}]}, "structures": {"about": "Positions in Å of the reacting groups and the atoms that hold them, with the vacuum along +z. The slab is periodic in its plane, so two bonded atoms may be printed a cell apart. The minima and saddles are r²SCAN+rVV10's.", "the path's start": "As1 5.22 10.87 16.79; As4 6.33 6.31 16.43; As5 3.25 9.19 16.80; As6 8.11 8.12 16.76; As10 7.36 4.23 15.42; As11 4.22 7.34 15.45; As13 1.37 10.23 15.62; C75 5.89 5.81 18.34; C76 5.17 6.98 18.99; H77 5.01 6.74 20.05; H78 5.74 7.90 18.94; H79 4.19 7.16 18.54; C80 4.99 4.58 18.26; H81 4.67 4.31 19.28; H82 4.09 4.76 17.67; H83 5.51 3.72 17.84; C84 7.18 5.50 19.09; H85 6.92 5.21 20.11; H86 7.73 4.67 18.64; H87 7.84 6.37 19.15", "the saddle": "As1 5.26 10.86 16.78; As4 6.29 6.16 16.71; As5 3.37 9.13 16.56; As6 8.05 8.00 16.75; As10 7.29 4.33 15.34; As11 4.41 7.16 15.38; As13 1.34 10.25 15.68; C75 3.41 6.69 19.66; C76 2.67 7.85 19.42; H77 2.87 8.70 20.07; H78 3.07 8.31 18.34; H79 1.61 7.71 19.19; C80 3.00 5.39 19.09; H81 3.10 4.59 19.82; H82 1.99 5.40 18.69; H83 3.68 5.11 18.27; C84 4.77 6.77 20.24; H85 4.98 5.92 20.89; H86 5.50 6.69 19.41; H87 4.95 7.71 20.76", "the path's end": "As1 5.26 10.88 16.77; As4 6.36 6.08 16.77; As5 3.38 9.19 16.34; As6 8.07 7.98 16.77; As10 7.30 4.32 15.31; As11 4.47 7.09 15.45; As13 1.27 10.34 15.68; C75 2.91 6.82 19.56; C76 1.74 7.47 19.54; H77 1.66 8.50 19.86; H78 3.14 8.79 17.78; H79 0.83 6.97 19.23; C80 3.03 5.39 19.15; H81 3.45 4.78 19.96; H82 2.07 4.96 18.85; H83 3.73 5.28 18.31; C84 4.18 7.48 19.99; H85 4.62 6.96 20.84; H86 4.93 7.44 19.18; H87 4.03 8.52 20.27"}, "notes_on_the_results": {"doubts": ["As4–C75 parted between the path's start and intermediate 1, where no saddle was located, so the saddles given are those of other parts of the step.", "Intermediate 1 lies 0.71 eV above the path's start. No path up to it was converged, so a higher saddle may lie there."]}, "run_times": ["relaxations with the learned potential PET-MAD and D3(BJ) (87 atoms): 81 s on 8 vCPUs (Intel Xeon).", "search for the step's paths with the learned potential PET-MAD and D3(BJ) (87 atoms): 1,129 s on 16 vCPUs (Intel Xeon).", "r²SCAN+rVV10 relaxation in our DFT code, with the learned potential PET-MAD choosing the steps, 2 runs (75 to 87 atoms): 355 to 375 s each on 16 vCPUs (AMD EPYC, Intel Xeon).", "r²SCAN+rVV10 single point in our DFT code, with a search for lower electronic states, 6 runs (75 to 87 atoms): 129 to 422 s each on 16 vCPUs (AMD EPYC, Intel Xeon).", "r²SCAN+rVV10 search for saddles and their ends in our DFT code, with the learned potential PET-MAD choosing the steps (87 atoms): 28,990 s on 16 vCPUs (Intel Xeon).", "r²SCAN+rVV10 relaxation of a molecule in our DFT code, with the learned potential PET-MAD choosing the steps (12 atoms): 23 s on 8 vCPUs (AMD EPYC).", "r²SCAN+rVV10 single point of a molecule in our DFT code, with a search for lower electronic states (12 atoms): 31 s on 8 vCPUs (AMD EPYC).", "rev-vdW-DF2 single point of a molecule in our DFT code, with a search for lower electronic states (12 atoms): 18 s on 8 vCPUs (AMD EPYC).", "RPBE single point of a molecule in our DFT code, with a search for lower electronic states (12 atoms): 10 s on 8 vCPUs (AMD EPYC).", "HSE06-D3(BJ) single point of a molecule in our DFT code, with a search for lower electronic states (12 atoms): 33 s on 8 vCPUs (AMD EPYC 9755).", "rev-vdW-DF2 single point in our DFT code, with a search for lower electronic states (87 atoms): 120 s on 16 vCPUs (AMD EPYC).", "RPBE single point in our DFT code, with a search for lower electronic states (87 atoms): 209 s on 16 vCPUs (Intel Xeon).", "HSE06-D3(BJ) single point in our DFT code, with a search for lower electronic states (87 atoms): 511 s on 16 vCPUs (AMD EPYC).", "rev-vdW-DF2 single points on 3 structures in our DFT code, with a search for lower electronic states (87 atoms): 604 s on 16 vCPUs (AMD EPYC 9755).", "RPBE single points on 3 structures in our DFT code, with a search for lower electronic states (87 atoms): 295 s on 16 vCPUs (AMD EPYC).", "HSE06-D3(BJ) single points on 3 structures in our DFT code, with a search for lower electronic states (87 atoms): 91 s on one H100.", "r²SCAN+rVV10 force constants by finite differences in our DFT code, 4 runs (75 to 87 atoms): 1,817 to 8,833 s each on 16 vCPUs (Intel Xeon, Intel Xeon 6975P-C).", "r²SCAN+rVV10 force constants by finite differences in our DFT code (12 atoms): 204 s on 8 vCPUs (AMD EPYC)."]}